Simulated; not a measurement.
{"formula": "K2ScUTe4", "space_group": "P2/m", "property": "effective masses", "method": {"name": "r²SCAN+rVV10 without spin–orbit coupling or phonons, as the bare bands' conductivity masses, averaged over each edge's carriers at 300 K", "program": "The DFT code and BoltzTraP2 26.3.1", "known_error": "We have no test on magnets or on f bands, whose masses depend strongly on the functional."}, "notes": ["A carrier's mass is the harmonic mean over directions.", "The distance to the next band is the least at one k-point, among the states within 0.1 eV of the edge.", "The moments are held in their order, which a real crystal may have lost at 300 K. Another order, even of nearly the same energy, can halve or double a heavy mass.", "Values are capped at 50 mₑ. A heavier mass is only rough, and the interpolation's noise can make it far too light.", "In reality an actinide's 5f bands are much changed by spin–orbit coupling and by correlation, which are left out, so the figures for any edge that is made of them are only a rough guide.", "The remaining notes are on the crystal's structure and ground state.", "A partly filled 5f shell has several states in r²SCAN, and a calculation can end in one that is up to 0.1 eV per atom above the lowest, with another gap and another ranking of the magnetic orders.", "The ground state's moments on uranium are the spins alone, without the orbital moments that spin–orbit coupling brings. The real moments on uranium, and their order, may be quite different, or they may vanish.", "With spin–orbit coupling a gap in r²SCAN+rVV10 is usually too narrow, so it needn't be nearer the real one than the gap without.", "r²SCAN+rVV10 can choose the wrong magnetic order, or give one to a crystal that really has none."], "caution": "Some of these results are doubtful; see the notes after them.", "structure": {"cell": {"a": 7.707, "b": 4.432, "c": 8.486, "beta": 107.44}, "sites": [["K", "1a", 0, 0, 0], ["K", "1e", 0.5, 0.5, 0], ["Sc", "1f", 0, 0.5, 0.5], ["U", "1g", 0.5, 0, 0.5], ["Te", "2m", 0.2195, 0, 0.7044], ["Te", "2n", 0.2455, 0.5, 0.2868]], "relaxed_in": "r²SCAN+rVV10", "starting_structure": "a calculated one from the Alexandria database"}, "values": {"electron_mass_mₑ": 0.54, "electron_masses_by_direction_mₑ": {"along b": 0.28, "at 23° from the normal to the bc plane": 0.79, "at 23° from c": 1.5}, "electron_density_of_states_mass_mₑ": 1.1, "effective_density_of_conduction_states_at_300_K_per_cm3": 2.7e+19, "distance_to_the_next_conduction_band_of_its_spin_eV": 0.04, "hole_mass_mₑ": 1.5, "hole_masses_by_direction_mₑ": {"along b": 0.51, "at 33° from the normal to the ab plane": "over 50", "at 33° from a": "over 50"}, "hole_density_of_states_mass_mₑ": 4.0, "effective_density_of_valence_states_at_300_K_per_cm3": 2e+20, "distance_to_the_next_valence_band_of_its_spin_eV": 0.07}, "ground_state": {"method": "r²SCAN+rVV10", "program": "dft", "energy_above_hull_meV_per_atom": 17, "magnetic_order": "antiferromagnetic"}, "notes_on_the_results": {"notes": ["Spin–orbit coupling, which is left out, takes much of r²SCAN+rVV10's gap, so the real masses may be far from these, and even several times lighter.", "Holes: 0.51 mₑ along b, 200 at 33° from the normal to the ab plane and over 4800 at 33° from a, with a harmonic mean of 1.53. Their density-of-states mass, with all bands and valleys, is 4.05 mₑ. At the edge's own wavevector, the next band of its spin lies 0.16 eV lower. Among the states within 0.1 eV of the edge, that vertical distance falls to about 0.07 eV.", "The gap of these bands, 0.15 eV, is well under HSE06's, 1.08, so a light band's mass is probably too light.", "The magnetic cell is twice as large as the crystal's primitive cell. That folds the bands, so the next band can be the same one, brought from another wavevector.", "The remaining notes are on the crystal's structure and ground state.", "In r²SCAN+rVV10, a gap as narrow as this crystal's is often half the real one, or less."]}, "run_times": {"this_property": ["r²SCAN+rVV10 single point with band energies, 7 runs (16 atoms, 160 k-points, spin-polarised): from 12 min (bands at 216 k-points) to 22 min (bands at 320 k-points) on 16 vCPUs, summing to 1.9 h.", "BoltzTraP2, band interpolation and Boltzmann transport (16 atoms, 12 bands, 648 irreducible k-points): 26 s on 4 vCPUs (AMD EPYC).", "Together these used 30 vCPU-hours."]}}